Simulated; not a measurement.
{"formula": "NiPd2Cu", "space_group": "Fm-3m", "property": "magnetic ground state among collinear orders", "method": {"name": "r²SCAN", "program": "dft", "known_error": "On metals of V to Ni other than oxides and halides in our tests, it told rightly whether a magnet has a net moment or is an antiferromagnet in 82 of 96, made strong magnets' net moments 14% too large on average, and gave moments to 13 of 22 that have no magnetic order. Its competing phases and elements may have used any of our builds. Put on one zero, their energies agreed within 0.13 meV per atom in nine of ten, but about one magnetic run in fifty ended in another state."}, "notes": ["The moments are spins alone, and a site's is that within a sphere whose radius is about 0.4 of its atom's shortest bond.", "Moments that are too large can reverse the polarisation's sign, as they do in iron.", "In our tests r²SCAN made most magnetic metals' net moments too large, a few by over half. A weak moment can be several times too large, and even a large one may not be real."], "caution": "Some of these results are doubtful; see the notes after them.", "structure": {"cell": {"a": 5.94}, "sites": [["Ni", "4a", 0, 0, 0], ["Pd", "8c", 0.25, 0.25, 0.25], ["Cu", "4b", 0.5, 0.5, 0.5]], "relaxed_in": "r²SCAN", "starting_structure": "a calculated one from the Alexandria database"}, "values": {"magnetic_order": "ferromagnetic", "kind_of_order_is_decided_in_this_method": true, "net_moment_μB_per_formula_unit": 1.4, "magnetisation_T": 0.31, "site_moments_μB": {"Ni": 1.06, "Pd": 0.19, "Cu": 0.05}, "spin_polarisation_at_fermi_level_percent": -77, "list_of_orders": [{"order": "parallel spins", "energy_meV_per_magnetic_atom": 0}, {"order": "spins opposed in half of the Ni–Ni pairs at 4.20 Å and all at 5.94 Å", "energy_meV_per_magnetic_atom": 12.5}, {"order": "spins opposed in 2/3 of the Ni–Ni pairs at 4.20 Å and none at 5.94 Å", "energy_meV_per_magnetic_atom": 31}, {"order": "spins opposed in 1/3 of the Ni–Ni pairs at 4.20 Å and 1/3 at 5.94 Å", "energy_meV_per_magnetic_atom": 33}]}, "ground_state": {"method": "r²SCAN", "program": "dft", "energy_above_hull_meV_per_atom": 45}, "notes_on_the_results": {"notes": ["By their coarse meshes of k-points, the list's energies can be several meV off.", "The polarisation is averaged over about 0.1 eV, and is negative since it favours the minority spin.", "This is the lowest state found from six collinear starts. The list's distances and energies, per Ni, are from rougher runs with fewer k-points, on the structure relaxed from parallel spins. With the two compared states relaxed and with the full k-points, the best other state lies 8.0 meV per Ni higher. The list leaves out further states, from +39 up."]}}